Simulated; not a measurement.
{"formula": "Co2Al2Si", "space_group": "P-3m1", "property": "orbital make-up of the electronic states", "method": {"name": "r²SCAN, with Löwdin's projections of the states", "program": "our DFT code", "known_error": "In our tests on 61 crystals, our DFT code and VASP agreed within 0.05 eV on a centre and 1 point on a share nine times in ten, but another choice of orbitals often changes a share by 10 to 60% of itself, and typically moves a centre by 0.1 eV, or by 0.3 for an early metal's d and 0.7 for a metal's p."}, "notes": ["Our DFT code projects the states on free atoms' orbitals, made orthogonal by Löwdin's method, and our own script averages over energy, so counts and shares are approximate.", "A shell's centre is the mean energy of the middle 80% of its filled states, over all its element's atoms, and its marks are the means around their 10% and 90% points. Its count includes its share of the bonds, so a formally empty shell has one too.", "Energies are from the Fermi level, and states are counted down to −12 eV, or −17 for Al 3p and Si 3p. A shell may have gaps between its marks, so its centre is a mean and needn't be a level. Weight in a distant band can pull a mark far out, and the centre too.", "Densities of states are of both spins, and are converged to about 5%, except beside narrow peaks and in dips. Those at the Fermi level are averaged over about 0.1 eV, so beside a steep edge they take in its tail.", "The rest of the states lies in shells that aren't named, such as most elements' outer s, or in no orbital, as between the atoms. Most metals' empty p shells aren't projected on, so their neighbours' counts and shares take in part of that weight.", "The remaining notes are on the crystal's structure and ground state.", "r²SCAN puts the magnetic metals Cr, Fe and Co too low in energy beside many of their compounds, so one that has been made can seem unstable, most of all where that element is among its competing phases."], "structure": {"cell": {"a": 3.86, "c": 4.907}, "sites": [["Co", "2d", "1/3", "2/3", 0.1381], ["Al", "2d", "1/3", "2/3", 0.6444], ["Si", "1a", 0, 0, 0]], "relaxed_in": "r²SCAN", "starting_structure": "a calculated one from the Alexandria database"}, "values": {"filled_shells": {"Co 3d": {"electrons_per_atom": 8.1, "centre_eV": -1.81, "lower_mark_eV": -4.1, "upper_mark_eV": -0.6}, "Al 3p": {"electrons_per_atom": 2.2, "centre_eV": -3.84, "lower_mark_eV": -8.9, "upper_mark_eV": -0.9}, "Si 3p": {"electrons_per_atom": 2.8, "centre_eV": -4.44, "lower_mark_eV": -7.5, "upper_mark_eV": -1.2}}, "states_at_the_fermi_level_per_eV_per_atom": 0.59, "mean_states_per_eV_per_atom_in_ranges_from_the_fermi_level": {"−1.5 to 0 eV": 1.23, "−0.3 to 0 eV": 0.74, "0 to 0.3 eV": 0.43, "0 to 1.5 eV": 0.26}, "shares_at_the_fermi_level_percent": {"Co 3d": 69, "Al 3p": 15, "Si 3p": 6, "the rest": 9}, "states_at_the_fermi_level_per_eV_per_atom_of_its_element": {"Co 3d": 1.02, "Al 3p": 0.23, "Si 3p": 0.19}}, "ground_state": {"method": "r²SCAN", "program": "our DFT code", "energy_above_hull_meV_per_atom": 31, "magnetic_order": "none"}, "notes_on_the_results": {"notes": ["Within 1.5 eV of the Fermi level the density of states, per eV and atom and averaged over about 0.1 eV, is highest (2.12) at −1.00 eV. It stays above half of that from −1.83 to −0.78 eV. Within 1.5 eV of the Fermi level it is lowest (0.16) at +0.95 eV."]}, "run_times": {"this_property": ["Our DFT code, r²SCAN single point with density of states (5 atoms, 847 k-points, 5,600-point k-mesh for the density of states): 22 s on 4 vCPUs (AMD EPYC)."]}}